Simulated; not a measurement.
{"formula": "MnPd4Zn5", "space_group": "P4/mmm", "property": "plasma frequency and Fermi velocity", "method": {"name": "r²SCAN", "program": "The DFT code and BoltzTraP2 26.3.1", "known_error": "In our tests on 28 metals, its plasma frequencies missed the measured ones by 13% in the median and were mostly too high, most of all in the magnets Fe and FeSn, at 1.7 and 2.6 times the measured."}, "notes": ["BoltzTraP2 interpolated the bands from 1300 irreducible k-points. The sums over the Fermi surface are at 300 K, without spin–orbit coupling. The plasma frequency is Drude's, unscreened. All electrons are taken to have one mean free path λ, which isn't calculated. Correlations that make electrons heavier are left out.", "These are the figures of the magnetic order that is given, and can change much with that order.", "The remaining notes are on the crystal's structure and ground state.", "r²SCAN can give a metal moments that are too large, or that the real one lacks, and can choose the wrong order."], "caution": "The crystal's structure or ground state is in some doubt; see the notes after the results.", "values": {"plasma_frequency_eV": 4.95, "rms_fermi_velocity_1e5_m_per_s": 6.01, "resistivity_times_mean_free_path_1e-16_ohm_m2": 12.7, "lowest_plasma_frequency_eV": 3.6, "highest_plasma_frequency_eV": 5.51, "resistivity_times_mean_free_path_along_best_axis_1e-16_ohm_m2": 10.3, "resistivity_times_mean_free_path_along_worst_axis_1e-16_ohm_m2": 24.5}, "structure": {"cell": {"a": 3.078, "c": 14.797}, "sites": [["Mn", "1a", 0, 0, 0], ["Pd", "2g", 0, 0, 0.2], ["Pd", "2g", 0, 0, 0.4004], ["Zn", "1d", 0.5, 0.5, 0.5], ["Zn", "2h", 0.5, 0.5, 0.1027], ["Zn", "2h", 0.5, 0.5, 0.3]], "relaxed_in": "r²SCAN", "starting_structure": "a calculated one from the Alexandria database"}, "ground_state": {"method": "r²SCAN", "program": "dft", "energy_above_hull_meV_per_atom": 20, "magnetic_order": "antiferromagnetic"}, "notes_on_the_results": {"notes": ["The plasma frequency is 5.51 eV in the ab plane and 3.60 along c, with a root mean square of 4.95. On their own k-mesh, these sums have 0.36 states per eV and atom at the Fermi level.", "The resistivity times λ is 10.3 × 10⁻¹⁶ Ω m² in the ab plane and 24.5 along c, with a harmonic mean of 12.7.", "The remaining notes are on the crystal's structure and ground state.", "Against the structure on which the magnetic orders were first compared, the lowest one's relaxation strains the crystal by up to 2.7% and shifts atoms by up to 0.05 Å."]}, "run_times": {"this_property": ["r²SCAN single point with band energies, 13 runs (20 atoms, 324 k-points, spin-polarised): from 26 s (bands at 35 k-points) to 2.3 min (bands at 320 k-points) on 16 vCPUs (AMD EPYC), summing to 18 min.", "BoltzTraP2, band interpolation and Boltzmann transport, 5 runs (20 atoms, 24 bands): from 7 s (35 irreducible k-points) to 22 s (1,300 irreducible k-points) on 4 vCPUs (AMD EPYC), summing to 62 s.", "Together these used 5.0 vCPU-hours."]}}